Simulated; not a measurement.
{"formula": "AgAsSe2", "space_group": "R-3m", "property": "band gap", "method": {"name": "HSE06, without phonons or spin–orbit coupling, but for the values that name the coupling", "program": "dft", "known_error": "In our tests on 80 compounds of Cu or Ag, HSE06 missed the measured gap by 0.35 eV on average, and was usually too narrow."}, "notes": ["HSE06's band edges were sought on its k-mesh, at points where the ground state's bands lie at or near their edges, and where its own levels pointed to a narrower gap. So a place that symmetry doesn't fix is usually taken from those bands, and is only rough.", "Coordinates of k are in the reciprocal axes of the conventional cell.", "The remaining notes are on the crystal's structure and ground state.", "A real form can lie above another if it is made at high pressure or temperature. DFT can also misrank two forms, as r²SCAN puts rutile above anatase, and hcp Co above bcc."], "caution": "The crystal's structure or ground state is in some doubt; see the notes after the results.", "values": {"band_gap_eV": 0.38, "gap_type": "indirect", "valence_top_at": "near k = (0.21, 0.21, 0)", "conduction_bottom_at": "zone-boundary point k = (0, 0, 1.5)", "least_direct_gap_eV": 1.23, "least_direct_gap_at": "near k = (0, 0.18, 0.19)", "band_gap_with_spin_orbit_eV": 0.37}, "measured": ["Measured on AgAsSe2 (rocksalt (B1), Fm-3m): band gap 0.9 eV."], "structure": {"cell": {"a": 3.892, "c": 19.619}, "sites": [["Ag", "3a", 0, 0, 0], ["As", "3b", 0, 0, 0.5], ["Se", "6c", 0, 0, 0.2454]], "relaxed_in": "r²SCAN", "starting_structure": "a measured one from the Crystallography Open Database"}, "ground_state": {"method": "r²SCAN", "program": "dft", "energy_above_hull_meV_per_atom": 69, "band_gap_eV": 0.11, "magnetic_order": "none"}, "notes_on_the_results": {"notes": ["The gap with spin–orbit coupling is HSE06's, less the 0.01 eV that the coupling takes from the gap in r²SCAN on this structure.", "The remaining notes are on the crystal's structure and ground state.", "The crystal lies 69 meV per atom above another structure of this formula, one built by analogy with a form of AgAsS₂, in space group R-3."]}, "run_times": {"this_property": ["HSE06 single point with band energies (4 atoms, 196 k-points, bands at 8 k-points): 31 s on 16 vCPUs (AMD EPYC).", "HSE06 single point (4 atoms, 196 k-points): 22 s on 16 vCPUs (Intel Xeon).", "r²SCAN+SOC single point with band energies (4 atoms, 196 k-points, with a search for the band edges): 22 s on 16 vCPUs (AMD EPYC).", "Together these used 20 vCPU-minutes.", "Of these, the runs added for a study of the band edges with spin–orbit coupling used 5.9 vCPU-minutes."]}}